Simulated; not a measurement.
{"formula": "SrCaSi", "space_group": "P4/nmm", "property": "elastic stiffness", "method": {"name": "r²SCAN, from the stresses under strains of about 1% with the atoms relaxed, at 0 K", "program": "dft", "known_error": "In our tests of r²SCAN on semiconductors and insulators without moments, the bulk modulus was typically 6% from the measured one (167 crystals), and the shear modulus 4%, mostly too high (57)."}, "notes": ["The constants are the independent ones, in Voigt's notation, with x along a and y in the plane of a and b.", "The first three moduli are a polycrystal's, as Hill's means of Reuss's and Voigt's bounds, and they give the sound speeds and the Debye temperature. The hydrostatic bulk modulus is a single crystal's, in the limit of zero pressure. The minimum conductivity is Cahill's estimate of what vibrations alone would carry in the same solid fully disordered, at high temperature, and isn't the crystal's.", "An elastically stable crystal can still have unstable vibrations."], "structure": {"origin_choice": 2, "cell": {"a": 4.928, "c": 7.738}, "sites": [["Sr", "2c", 0.25, 0.25, 0.3659], ["Ca", "2a", 0.75, 0.25, 0], ["Si", "2c", 0.25, 0.25, 0.772]], "relaxed_in": "r²SCAN", "starting_structure": "a calculated one from the Alexandria database"}, "values": {"bulk_modulus_GPa": 34.7, "shear_modulus_GPa": 20.9, "young_modulus_GPa": 52.1, "poisson_ratio": 0.25, "elastically_stable": true, "elastic_constants_GPa": {"C11": 69.9, "C12": 3.2, "C13": 26.4, "C33": 63.4, "C44": 18.1, "C66": 22.9}, "density_g_per_cm3": 2.75, "hydrostatic_bulk_modulus_GPa": 34.3, "bulk_modulus_bounds_GPa": [34.3, 35.0], "shear_modulus_bounds_GPa": [20.1, 21.6], "universal_anisotropy_index": 0.41, "bulk_over_shear_modulus": 1.66, "young_moduli_along_x_y_z_GPa": [57.9, 57.9, 44.3], "linear_compressibilities_along_x_y_z_per_TPa": [11.4, 11.4, 6.26], "longitudinal_sound_speed_km_per_s": 4.76, "transverse_sound_speed_km_per_s": 2.75, "mean_sound_speed_km_per_s": 3.05, "debye_temperature_K": 289, "minimum_lattice_thermal_conductivity_W_per_m_K": 0.57}, "ground_state": {"method": "r²SCAN", "program": "dft", "energy_above_hull_meV_per_atom": 52, "magnetic_order": "none"}, "notes_on_the_results": {"notes": ["The remaining notes are on the crystal's structure and ground state.", "The crystal lies 52 meV per atom above another structure of this formula, a measured one (COD 1528697) in space group Pnma.", "At its size, the gap in r²SCAN is typically 20 to 40% too narrow, by our tests, and can be under half the real one."]}, "run_times": {"this_property": ["r²SCAN relaxation in a fixed cell for the elastic constants, 4 runs (6 atoms, 294 k-points, 4 steps): 7 to 10 s each on 16 vCPUs (AMD EPYC), summing to 34 s.", "r²SCAN relaxation in a fixed cell for the elastic constants (6 atoms, 294 k-points, 1 step): 21 s on 4 vCPUs (Intel Xeon).", "Together these used 10 vCPU-minutes."]}}